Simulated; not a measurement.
{"formula": "BaCu2GeSe4", "space_group": "P3_121", "property": "point defect", "of": {"defect": "Mg on Cu's site"}, "method": {"name": "r²SCAN+rVV10 supercell at one k-point, searched from several starting structures in PBEsol, corrected for its size, and set against HSE06's band edges", "program": "VASP 6.6.1, with our DFT code for the band edges and the permittivity, and pydefect 0.10.1 for the correction"}, "notes": ["Charges from +1 to −3 were calculated, in a supercell of 72 atoms whose images lie 11.2 Å apart. There, at one mean-value k-point, away from Γ, VASP relaxed 19 defect structures with PBEsol, and then, with r²SCAN+rVV10, the best at each charge that the defect held. A relaxation stops, often at its first step in the second functional, once it is predicted to gain under 4 meV more in the first or 8 meV in the second, and that gain is counted. One that runs out of steps may have up to 50 meV left. The size correction (after Kumagai and Oba) uses a static permittivity of 11.7 to 11.9 by axis.", "Only the nearest neighbours are listed, so longer bonds may be left out.", "The remaining notes are on the crystal's structure and ground state.", "r²SCAN+rVV10 puts Cu's and Ag's filled d levels too high, so such a compound's gap is typically 0.6 to 1.1 eV too narrow, and can close."], "caution": "Some of these results are doubtful; see the notes after them.", "values": {"host_band_gap_eV": 1.67, "stable_charges": [1, 0], "further_charges_may_be_stable": true, "transition_levels": [{"charges": "+1/0", "above_valence_band_eV": null, "below_conduction_band_eV": null}], "formation_energy_with_fermi_level_at_valence_band_top_eV": {"+1": 0.01, "0": null}, "formation_energy_with_fermi_level_in_mid_gap_eV": 0.84, "growth_for_these_energies": {"favours_the_defect": "most", "chemical_potentials_from_elements_at_0_K_eV": {"Mg": -2.35, "Cu": 0.0}, "in_equilibrium_with": ["the phases into which the crystal would decompose, in its place", "elemental Cu", "elemental Ge", "solid Cu₃GeSe₄ from OQMD", "solid MgSe from the Materials Project"]}}, "structure": {"cell": {"a": 6.493, "c": 16.159}, "sites": [["Ba", "3a", 0.4508, 0, "1/3"], ["Cu", "6c", 0.0752, 0.4289, 0.4217], ["Ge", "3b", 0.2866, 0, "5/6"], ["Se", "6c", 0.0372, 0.5317, 0.0517], ["Se", "6c", 0.1054, 0.7706, 0.4965]], "relaxed_in": "r²SCAN+rVV10", "starting_structure": "a calculated one from the Materials Project"}, "ground_state": {"method": "r²SCAN+rVV10", "program": "our DFT code", "energy_above_hull_meV_per_atom": 10, "magnetic_order": "none"}, "notes_on_the_results": {"notes": ["Aligned by the mean electrostatic potential, HSE06's valence-band top lies 0.51 eV below r²SCAN+rVV10's, and its conduction-band bottom 0.28 eV above r²SCAN+rVV10's, whose gap is 0.87 eV with the supercell's settings. Unless it is said below, a deep level stays put while those edges move, so its depth changes by that edge's shift.", "The level (+1/0) isn't settled: at a charge of 0, the search for a trapped electron found only one that has at most a quarter of its orbital on any one atom, and whose depth this method can't give. It isn't known whether the defect can turn negative.", "At a charge of +1, it has 4 Se at 2.51 to 2.59 Å, where Cu had 4 Se at 2.42 to 2.48 Å.", "These energies put the crystal 10 meV per atom above its competing phases of other formulas, which is within the functional's error, so it is taken as level with them, which narrows the chemical potentials' range or fixes them.", "At a charge of −1 the extra electrons spread widely from each of the search's usual starting structures that settled in PBEsol, whose conduction band lies too low. So four distorted starting structures were relaxed again at a k-point where that band lies 0.19 eV higher. The lowest structure that kept those electrons localised gave no such state back at the usual k-point, with its atoms held. A DX centre isn't ruled out.", "These further numbers aren't settled. By r²SCAN+rVV10's own states, at +1, 0, −1, −2 and −3, (+1/0) lies 0.17 eV inside the conduction band. A carrier in a wide orbital is counted from its band edge there, and moves with it from r²SCAN to HSE06. The energy of an electron in a wide orbital depends on the cell. At its one k-point, the perfect crystal's lowest empty level lies 0.41 eV above the conduction-band bottom. At a charge of 0 the search for a trapped electron found one that is bound by 0.10 eV, but only 20% of it lies on its leading atom. The distortion that traps the electron costs 0.28 eV, so that its light would peak at 1.29 eV.", "These numbers aren't settled, and are only for information. With the Fermi level at the valence-band top, the formation energy came out at 1.66 eV or less at a charge of 0 and 7.50 eV at −3. A bound isn't a run's energy, but that of the next charge with a weakly bound carrier added.", "With the Fermi level at the valence-band top, the formation energy is 3.84 eV at a charge of −1 and 6.02 eV at −2. By these runs those charges are never stable, and in a larger cell the defect may not keep them."], "on_the_method": {"known_error": "Twenty donors' levels were 0.15 eV from measured ones on average, but the seven deeper than 0.1 eV were 0.4 off and the worst 1.4; formation energies were 0.5 eV off for Schottky and Frenkel pairs, nearly all in halides, and a like calculation of neutral oxygen vacancies was 0.8 eV off."}}, "run_times": {"this_property": ["Our DFT code, r²SCAN single point, 2 runs (24 atoms): 37 s (36 k-points) and 69 s (72 k-points) on 4 vCPUs (AMD EPYC).", "Our DFT code, r²SCAN single point with band energies, 2 runs (24 atoms, 50 k-points): 24 s (bands at 7 k-points) and 50 s (bands at 51 k-points) on 16 vCPUs (AMD EPYC).", "Our DFT code, r²SCAN single point with band energies (24 atoms, 50 k-points, bands at 3 k-points): 61 s on 4 vCPUs (AMD EPYC).", "Our DFT code, HSE06 single point with band energies (24 atoms, 36 k-points, bands at 3 k-points): 4.2 min on 32 vCPUs (AMD EPYC).", "Our DFT code, r²SCAN single point with band energies (24 atoms, 50 k-points, bands at 4 k-points): 36 s on 4 vCPUs (AMD EPYC).", "Our DFT code, r²SCAN DFPT Γ-point phonons, permittivity and Born charges with their ground state (24 atoms, 50 k-points, 147-point k-mesh for the density and further k-points of its own for the field's response): 8.6 min on 16 vCPUs (AMD EPYC).", "pydefect, finite-size charge corrections, 29 runs: 2 to 5 s each on 4 vCPUs, summing to 71 s.", "Its runs, timed or not, include those on the perfect crystal, and any on an element, but not those behind its hull of competing phases."]}}